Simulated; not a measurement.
{"formula": "TcCl3", "space_group": "R-3m", "property": "orbital make-up of the electronic states", "method": {"name": "r²SCAN+rVV10, with Löwdin's projections of the states", "program": "our DFT code", "known_error": "In our tests on 61 crystals, our DFT code and VASP agreed within 0.05 eV on a centre and 1 point on a share nine times in ten, but another choice of orbitals often changes a share by 10 to 60% of itself, and typically moves a centre by 0.1 eV, or by 0.3 for an early metal's d and 0.7 for a metal's p."}, "notes": ["Our DFT code projects the states on free atoms' orbitals, made orthogonal by Löwdin's method, and our own script averages over energy, so counts and shares are approximate.", "A shell's centre is the mean energy of the middle 80% of its filled states, over all its element's atoms, and its marks are the means around their 10% and 90% points. Its count includes its share of the bonds, so a formally empty shell has one too.", "Energies are from the valence-band top, and states are counted down to −12 eV, or −17 for Cl 3p. A shell may have gaps between its marks, so its centre is a mean and needn't be a level. Weight in a distant band can pull a mark far out, and the centre too.", "The shares of the highest filled and the lowest empty state are means over any states that are degenerate with them. Those within 0.3 eV can differ, since a flatter band nearby can outweigh that state.", "The rest of the states lies in shells that aren't named, such as most elements' outer s, or in no orbital, as between the atoms. Most metals' empty p shells aren't projected on, so their neighbours' counts and shares take in part of that weight.", "The remaining notes are on the crystal's structure and ground state.", "Without a U, the gap in r²SCAN+rVV10 of a compound with moments on an open d shell can be several times too narrow.", "r²SCAN+rVV10 can choose the wrong magnetic order, or give one to a crystal that really has none."], "caution": "The crystal's structure or ground state is in some doubt; see the notes after the results.", "values": {"filled_shells": {"Tc 4d": {"electrons_per_atom": 5.4, "centre_eV": -3.23, "lower_mark_eV": -5.4, "upper_mark_eV": -0.6}, "Cl 3p": {"electrons_per_atom": 5.3, "centre_eV": -3.07, "lower_mark_eV": -5.2, "upper_mark_eV": -1.2}}, "shares_within_0.3_eV_of_the_valence_band_top_percent": {"Tc 4d": 52, "Cl 3p": 47, "the rest": 1}, "shares_within_0.3_eV_of_the_conduction_band_bottom_percent": {"Tc 4d": 73, "Cl 3p": 26, "the rest": 1}, "shares_of_the_highest_filled_state_percent": {"Tc 4d": 53, "Cl 3p": 46, "the rest": 1}, "shares_of_the_lowest_empty_state_percent": {"Tc 4d": 73, "Cl 3p": 25, "the rest": 1}}, "structure": {"cell": {"a": 10.191, "c": 19.999}, "sites": [["Tc", "18h", 0.0797, 0.9203, 0.2731], ["Cl", "18h", 0.1051, 0.8949, 0.1632], ["Cl", "18h", 0.1056, 0.8944, 0.3898], ["Cl", "18h", 0.1556, 0.8444, 0.7239]], "relaxed_in": "r²SCAN+rVV10", "starting_structure": "a measured one from the Crystallography Open Database"}, "ground_state": {"method": "r²SCAN+rVV10", "program": "our DFT code", "energy_above_hull_meV_per_atom": 0, "magnetic_order": "antiferromagnetic"}, "notes_on_the_results": {"notes": ["The remaining notes are on the crystal's structure and ground state.", "In its magnetic order, a distortion strains the crystal by up to 0.4% and shifts atoms by up to 0.04 Å, which is averaged out in the structure that is given."]}, "run_times": {"this_property": ["Our DFT code, r²SCAN+rVV10 single point with density of states (24 atoms, 4×4×4 k-mesh, 7×7×7 k-mesh for the density of states, spin-polarised): 5.0 min on 16 vCPUs (AMD EPYC)."]}}